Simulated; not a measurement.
{"formula": "Li2CuF5", "space_group": "C2/c", "property": "magnetic ground state among collinear orders", "method": {"name": "r²SCAN", "program": "dft", "known_error": "On insulators without a U in our tests, it told rightly whether a magnet has a net moment or is an antiferromagnet in 124 of 135, missed measured ordered moments by 0.4 μB on average, and gave an order to 9 of 22 that really have none. Its competing phases and elements may have used any of our builds. Put on one zero, their energies agreed within 0.13 meV per atom in nine of ten, but about one magnetic run in fifty ended in another state."}, "notes": ["The moments are spins alone, and a site's is that within a sphere whose radius is about 0.4 of its atom's shortest bond.", "A label such as F3 counts that element's sites, in the structure's order."], "caution": "Some of these results are doubtful; see the notes after them.", "structure": {"cell": {"a": 9.949, "b": 5.015, "c": 6.945, "beta": 112.01}, "sites": [["Li", "8f", 0.1373, 0.4766, 0.2294], ["Cu", "4a", 0, 0, 0], ["F", "4e", 0, 0.8353, 0.25], ["F", "8f", 0.0811, 0.3225, 0.4557], ["F", "8f", 0.183, 0.1442, 0.1431]], "relaxed_in": "r²SCAN", "starting_structure": "a calculated one from the Materials Project"}, "values": {"magnetic_order": "antiferromagnetic", "kind_of_order_is_decided_in_this_method": true, "net_moment_μB_per_formula_unit": 0.0, "site_moments_μB": {"Cu": [1.2, -1.2], "F3": [0.13, -0.13], "F2": [0.13, -0.13]}, "list_of_orders": [{"order": "the ground state's order (spins opposed in all of the Cu–Cu pairs at 3.46 Å, none at 5.02 Å, none at 5.50 Å and all at 5.57 Å)", "energy_meV_per_magnetic_atom": -26}, {"order": "spins opposed in all of the Cu–Cu pairs at 3.46 Å, none at 5.02 Å, all at 5.50 Å and none at 5.57 Å", "energy_meV_per_magnetic_atom": -26}, {"order": "spins opposed in all of the Cu–Cu pairs at 3.46 Å, all at 5.02 Å, half at 5.50 Å and half at 5.57 Å", "energy_meV_per_magnetic_atom": -25}, {"order": "spins opposed in half of the Cu–Cu pairs at 3.46 Å, none at 5.02 Å, half at 5.50 Å and none at 5.57 Å", "energy_meV_per_magnetic_atom": -12.9}, {"order": "parallel spins", "energy_meV_per_magnetic_atom": 0}]}, "ground_state": {"method": "r²SCAN", "program": "dft", "energy_above_hull_meV_per_atom": 5}, "notes_on_the_results": {"notes": ["By their coarse meshes of k-points, the list's energies can be several meV off.", "The crystal's relaxation began in space group P-1 with 16 atoms in the primitive cell, and ended within 0.03 Å of the higher symmetry of space group C2/c.", "Spins are opposed in all of the Cu–Cu pairs at 3.47 Å and in none at 5.02 Å. The spins form alternating (1 0 −1) layers, 3.3 Å apart.", "This is the lowest state found from ten collinear starts. The list's distances and energies, per Cu, are from rougher runs with fewer k-points, on the structure relaxed from parallel spins. With the two compared states relaxed and with the full k-points, this state lies 30 meV per Cu below parallel spins. The list leaves out further states, from −12.7 up.", "Without a U, the gap in r²SCAN of a compound with moments on an open d shell can be several times too narrow."]}}